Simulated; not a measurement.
{"formula": "CaGeO3", "space_group": "Pnma", "property": "the elastic constants, and the bulk, shear and Young's moduli", "method": {"name": "small strains, starting from the crystal as relaxed in PBE", "program": "our DFT code", "run_in": "PBE", "as_run": ["Our DFT code strained the relaxed crystal, in PBE."], "in_general": "The cell is strained slightly along each independent direction, its atoms are relaxed, and the elastic constants are read from the stresses, in the ground state's own method and magnetic order. The moduli are Hill's means for a dense polycrystal at 0 K. They say how a perfect crystal gives at first, and nothing of when it yields or breaks. Our DFT code, VASP or ABINIT gives the forces and stresses, and our own scripts fit the constants to them. Outside our DFT code they also relax the atoms, and they correct VASP's stress for its cutoff."}, "notes": ["Our DFT code strained the relaxed crystal, in PBE."], "structure": {"cell": {"a": 5.373, "b": 7.545, "c": 5.324}, "sites": [["Ca", "4c", 0.0409, 0.25, 0.4914], ["Ge", "4a", 0, 0, 0], ["O", "4c", 0.4836, 0.25, 0.5747], ["O", "8d", 0.2116, 0.5389, 0.71]], "relaxed_in": "PBE", "starting_structure": "a calculated one from the Materials Project"}, "values": {"bulk_modulus_in_GPa": 166, "shear_modulus_in_GPa": 99, "Young's_modulus_in_GPa": 248}, "notes_on_the_results": {"notes": ["Elastic constants in GPa (atoms relaxed under strains of about 1%, x along a and y in the plane of a and b): C₁₁ = 284, C₁₂ = 104, C₁₃ = 95.8, C₂₂ = 284, C₂₃ = 116, C₃₃ = 291, C₄₄ = 109, C₅₅ = 83.7, C₆₆ = 128.", "A polycrystal, by Hill's mean: bulk modulus 166 GPa, shear modulus 99.1 GPa, Young's modulus 248 GPa, Poisson's ratio 0.25."]}, "run_times": {"this_calculation": ["Our DFT code, PBE relaxation in a fixed cell for the elastic constants, 7 runs (20 atoms, 96 k-points): from 4 s (1 step) to 17 s (4 steps) on 16 vCPUs, summing to 80 s."]}}